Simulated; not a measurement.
{"formula": "Ti5Si3", "space_group": "P6_3/mcm", "property": "dilute substitutional solute", "of": {"solute": "Bi"}, "method": {"name": "r²SCAN supercell, relaxed in a fixed cell and corrected for its strain", "program": "dft", "known_error": "In pure non-magnetic metals, plain r²SCAN missed 22 measured heats of solution by 0.13 eV on average and up to 0.5, 32 changes of volume by 0.6 Å³ and up to 3.8, with transition metals' the worst, and 18 bindings with a vacancy by 0.07 eV and up to 0.2, and all three heats at saturation were 0.3 to 0.7 eV too high; no compound was checked."}, "notes": ["One atom of Bi took the place of one of Si or Ti in a supercell of 96 atoms that repeats every 10.2 Å, and the atoms were relaxed in the fixed cell. Each of three unlike sites was calculated.", "No site between the atoms was calculated. Each relaxation kept its starting symmetry, so a lower form with less would have been missed. Zero-point motion and the entropy of vibrations are left out.", "An element's sites are numbered in the order in which the structure lists them."], "caution": "Some of these results are doubtful; see the notes after them.", "structure": {"cell": {"a": 7.445, "c": 5.112}, "sites": [["Ti", "4d", "1/3", "2/3", 0], ["Ti", "6g", 0.2506, 0, 0.25], ["Si", "6g", 0.6081, 0, 0.25]], "relaxed_in": "r²SCAN", "starting_structure": "a measured one from the Crystallography Open Database"}, "values": {"replaces": "Si", "heat_of_solution_from_its_element_eV": 0.13, "chemical_potential_of_the_replaced_atom_for_that_heat_from_its_element_eV": -2.13, "heat_of_solution_at_saturation_eV": 0.88, "change_of_volume_Å3_per_solute_atom": 12.1}, "ground_state": {"method": "r²SCAN", "program": "dft", "energy_above_hull_meV_per_atom": 0, "magnetic_order": "none"}, "notes_on_the_results": {"notes": ["Its heat of solution on Si is 0.13 eV, counted from rhombohedral Bi (space group R-3m). That is for the growth of the host that favours the solute most, with a chemical potential, counted from the element at 0 K, of −2.13 eV for Si, in equilibrium with solid Ti₂Si (structure by analogy). It would be 2.94 eV on Ti2 and 4.07 eV on Ti1, in the growth that favours each. At saturation the heat on Si is 0.88 eV, with chemical potentials, counted from the elements at 0 K, of −0.58 eV for Bi and −1.96 eV for Si, in equilibrium with solid Ti₆SiBi₂ (structure by analogy) and solid Ti₄SiBi₂ (structure by analogy). The higher that is, the less dissolves.", "Relaxing moves the nearest atoms: 9 Ti by 0.12 Å outwards on average; 2 Si by 0.04 Å outwards on average. By the cell's stress and the host's bulk modulus, each atom of Bi would swell the crystal by 12.1 Å³, or 79% of a mean atom's volume. For the fixed cell's strain, 0.03 eV has been taken off its energy there. For so large a misfit, larger cells changed the heats by up to 0.2 eV in our tests. No moment was put on the solute."]}, "run_times": {"this_property": ["Choice of a supercell: 2 s on 16 vCPUs (Intel Xeon).", "r²SCAN single point, 9 runs: from 11 s (16 atoms, 900 k-points) to 6.1 min (96 atoms, 3×3×3 k-mesh, spin-polarised) on 16 vCPUs (AMD EPYC), summing to 27 min.", "r²SCAN relaxation in a fixed cell, 6 runs (96 atoms, 3×3×3 k-mesh): from 88 s (4 steps) to 2.4 min (6 steps) on 16 vCPUs (AMD EPYC), summing to 12 min.", "Together these used 10 vCPU-hours.", "Its runs, timed or not, include those on the perfect crystal, but not any shared ones behind its elements' energies and its competing phases."]}}